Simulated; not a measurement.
{"formula": "Zr7Zn", "space_group": "Fm-3m", "property": "orbital make-up of the electronic states", "method": {"name": "r²SCAN, with Löwdin's projections of the states", "program": "our DFT code", "known_error": "In our tests on 61 crystals, our DFT code and VASP agreed within 0.05 eV on a centre and 1 point on a share nine times in ten, but another choice of orbitals often changes a share by 10 to 60% of itself, and typically moves a centre by 0.1 eV, or by 0.3 for an early metal's d and 0.7 for a metal's p."}, "notes": ["Our DFT code projects the states on free atoms' orbitals, made orthogonal by Löwdin's method, and our own script averages over energy, so counts and shares are approximate.", "A shell's centre is the mean energy of the middle 80% of its filled states, over all its element's atoms, and its marks are the means around their 10% and 90% points. Its count includes its share of the bonds, so a formally empty shell has one too.", "In our tests against measurement (in arXiv:1505.05245 and arXiv:2007.11150), r²SCAN put the d states of Zn and Cd 1.6 to 3.2 eV too high.", "Energies are from the Fermi level, and states are counted down to −17 eV. A shell may have gaps between its marks, so its centre is a mean and needn't be a level. Weight in a distant band can pull a mark far out, and the centre too.", "Densities of states are of both spins, and are converged to about 5%, except beside narrow peaks and in dips. Those at the Fermi level are averaged over about 0.1 eV, so beside a steep edge they take in its tail.", "The rest of the states lies in shells that aren't named, such as most elements' outer s, or in no orbital, as between the atoms. Most metals' empty p shells aren't projected on, so their neighbours' counts and shares take in part of that weight."], "caution": "The crystal's structure or ground state is in some doubt; see the notes after the results.", "structure": {"cell": {"a": 8.92}, "sites": [["Zr", "4a", 0, 0, 0], ["Zr", "24d", 0, 0.25, 0.25], ["Zn", "4b", 0.5, 0.5, 0.5]], "relaxed_in": "r²SCAN", "starting_structure": "a calculated one from the Alexandria database"}, "values": {"filled_shells": {"Zr 4d": {"electrons_per_atom": 3.2, "centre_eV": -1.34, "lower_mark_eV": -2.8, "upper_mark_eV": -0.2}, "Zn 3d": {"electrons_per_atom": 9.9, "centre_eV": -6.83, "lower_mark_eV": -6.9, "upper_mark_eV": -6.8}}, "states_at_the_fermi_level_per_eV_per_atom": 1.59, "mean_states_per_eV_per_atom_in_ranges_from_the_fermi_level": {"−1.5 to 0 eV": 1.22, "−0.3 to 0 eV": 1.75, "0 to 0.3 eV": 1.29, "0 to 1.5 eV": 1.12}, "shares_at_the_fermi_level_percent": {"Zr 4d": 80, "the rest": 20}, "states_at_the_fermi_level_per_eV_per_atom_of_its_element": {"Zr 4d": 1.45, "Zn 3d": 0.016}}, "ground_state": {"method": "r²SCAN", "program": "our DFT code", "energy_above_hull_meV_per_atom": 136, "magnetic_order": "none"}, "notes_on_the_results": {"notes": ["Within 1.5 eV of the Fermi level the density of states, per eV and atom and averaged over about 0.1 eV, is highest (1.91) at −0.15 eV. It stays above half of that from −0.68 to +1.03 eV. Within 1.5 eV of the Fermi level it is lowest (0.59) at −0.80 eV.", "The remaining notes are on the crystal's structure and ground state.", "Another structure of this formula, one from Alexandria in space group P4/mmm, lies 68 meV per atom below the crystal."]}, "run_times": {"this_property": ["Our DFT code, r²SCAN single point with density of states (8 atoms, 7×7×7 k-mesh, 13×13×13 k-mesh for the density of states): 24 s on 4 vCPUs (Intel Xeon)."]}}